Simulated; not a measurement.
{"formula": "VPd9In2", "space_group": "P4/mmm", "property": "relaxed structure and formation energy", "method": {"name": "r²SCAN", "program": "dft", "known_error": "On magnetic metals in our tests, it missed measured formation enthalpies by 0.08 eV per atom and volumes by 2% on average. Its competing phases and elements may have used any of our builds. Put on one zero, their energies agreed within 0.13 meV per atom in nine of ten, but about one magnetic run in fifty ended in another state."}, "notes": ["A learned potential took the relaxation's first steps, and DFT finished it. No distortion of lower symmetry was looked for, except any that an order of spins or orbitals brings, so the crystal may be unstable against one.", "The hull is built from a list of measured and predicted phases of these elements, in the same method. Most of those were relaxed by a learned potential and then loosely by DFT, which in a few left the potential's cell as it was.", "In our tests the cohesive energies of 22 transition metals missed by 0.4 eV per atom on average, and a compound carries its elements' errors in proportion.", "The states at the Fermi level are averaged over about 0.1 eV.", "A label such as Pd1 counts that element's sites, in the structure's order.", "The formation energy is relative to bcc V, fcc Pd (ferromagnetic in r²SCAN, unlike the real metal; the moments lower that metal by about 10 meV per Pd atom) and tetragonal In.", "Our list of phases has no other structure of this formula, so none was compared.", "r²SCAN can give a metal moments that are too large, or that the real one lacks, and can choose the wrong order."], "values": {"formation_energy_eV_per_atom": -0.428, "energy_above_hull_meV_per_atom": 8, "cohesive_energy_eV_per_atom": 4.29, "band_gap_eV": 0.0, "states_at_fermi_level_per_eV_per_atom": 0.63, "unenhanced_sommerfeld_coefficient_mJ_per_K2_per_mol_of_atoms": 1.48, "density_g_per_cm3": 11.08, "volume_Å3_per_atom": 15.47, "magnetic_order": "antiferromagnetic", "kind_of_order_is_decided_in_this_method": true, "net_moment_μB_per_formula_unit": 0.0, "dimensions_of_bonding": 3, "is_polar": false, "nearest_neighbours_Å": {"Pd–Pd": 2.71, "V–Pd": 2.71, "Pd–In": 2.79}, "neighbours": {"V": "12 Pd (8 at 2.71 and 4 at 2.79 Å) [cuboctahedron]", "Pd1": "8 Pd at 2.71 Å and 4 V at 2.79 Å [cuboctahedron]", "Pd2": "8 Pd (4 at 2.79 and 4 at 2.85 Å) and 4 In at 2.82 Å [cuboctahedron]", "Pd3": "4 In at 2.79 Å and 8 Pd (4 at 2.84 and 4 at 2.85 Å) [cuboctahedron]", "Pd4": "2 V at 2.71 Å, 8 Pd (2 at 2.71, 4 at 2.79 and 2 at 2.84 Å) and 2 In at 2.88 Å [cuboctahedron]", "In": "12 Pd (4 at 2.79, 4 at 2.82 and 4 at 2.88 Å) [cuboctahedron]"}, "shortest_distances_of_other_pairs_Å": {"V–V": 3.94, "In–In": 3.94, "V–In": 3.97}, "lowest_mixture_of_other_formulas": [{"formula": "VPd6In", "space_group": "P4/mmm", "share_of_atoms": 0.667, "formation_energy_eV_per_atom": -0.402, "structure_is_from": "Alexandria"}, {"formula": "Pd3In", "space_group": "I4/mmm", "share_of_atoms": 0.333, "formation_energy_eV_per_atom": -0.503, "structure_is_from": "the Materials Project"}], "energy_above_that_mixture_meV_per_atom": 8}, "structure": {"cell": {"a": 3.94, "c": 11.959}, "sites": [["V", "1a", 0, 0, 0], ["Pd", "1c", 0.5, 0.5, 0], ["Pd", "2e", 0, 0.5, 0.5], ["Pd", "2h", 0.5, 0.5, 0.3275], ["Pd", "4i", 0, 0.5, 0.156], ["In", "2g", 0, 0, 0.3316]], "relaxed_in": "r²SCAN", "before_relaxation": {"source": "a calculated one from the Alexandria database", "space_group": "P4/mmm", "cell": {"a": 3.98, "c": 11.988}, "sites": [["V", "1a", 0, 0, 0], ["Pd", "1c", 0.5, 0.5, 0], ["Pd", "2e", 0, 0.5, 0.5], ["Pd", "2h", 0.5, 0.5, 0.3269], ["Pd", "4i", 0, 0.5, 0.1536], ["In", "2g", 0, 0, 0.3313]]}}, "notes_on_the_results": {"notes": ["The relaxed crystal is itself among the listed phases, one from Alexandria."]}, "run_times": {"relaxation_and_ground_state": ["The learned potential PET-OMat, first guess at the structure, which DFT may not use (12 atoms): 9 s on 4 vCPUs (AMD EPYC).", "r²SCAN single point, 4 runs (12 atoms): from 13 s (50 k-points, spin-polarised) to 31 s (256 k-points, spin-polarised, light settings) on 4 vCPUs (AMD EPYC), summing to 74 s.", "r²SCAN single point, 8 runs (spin-polarised): from 14 s (12 atoms, 486 k-points) to 65 s (24 atoms, 243 k-points) on 16 vCPUs (AMD EPYC), summing to 3.2 min.", "r²SCAN relaxation, 4 runs (spin-polarised): from 15 s (12 atoms, 196 k-points, 5 steps) to 57 s (24 atoms, 100 k-points, 6 steps) on 16 vCPUs (AMD EPYC), summing to 1.8 min.", "r²SCAN single point with band energies (24 atoms, 243 k-points, bands at 65 k-points, spin-polarised): 92 s on 16 vCPUs (AMD EPYC).", "Together these used 1.8 vCPU-hours."]}}